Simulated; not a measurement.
{"formula": "C9H10N4O2", "space_group": "P-1", "property": "refractive index and optical absorption", "method": {"name": "r²SCAN+rVV10 by independent particles, moved to HSE06's gap, without excitons, local fields, phonons or spin–orbit coupling", "program": "dft", "known_error": "In our tests on three crystals of molecules or rare-gas atoms the refractive index was 6 to 9% too high, partly because their relaxed cells are denser than the measured ones."}, "notes": ["Local fields, which are strong in a molecule or a molecular ion, would lower the index most along its bonds, and can halve the birefringence, though they hardly changed a carbonate's.", "The onsets rest on HSE06's gap, which is too narrow in such crystals, and leave out excitons, which lower a real edge and so take back much of that error, or reverse it. In our two tests, that gap lay 0.3 and 0.4 eV above the measured edge of absorption.", "Coordinates of k are in the reciprocal axes of the conventional cell.", "The remaining notes are on the crystal's structure and ground state.", "In a crystal of molecules, the gap in r²SCAN+rVV10 was typically 35 to 45% narrower than by G₀W₀ in our tests."], "values": {"refractive_index_at_long_wavelengths": 1.84, "electronic_permittivity": 3.44, "refractive_index_at_589_nm": 1.94, "refractive_index_at_589_nm_by_polarisation": {"at 37° from b": 1.52, "at 34° from c": 1.97, "at 45° from a": 2.35}, "birefringence_at_long_wavelengths": 0.622, "birefringence_at_589_nm": 0.83, "abbe_number": 7.9, "onset_of_direct_absorption_at_1_per_μm_eV": 3.09, "onset_above_band_gap_eV": 0.03, "onset_of_direct_absorption_at_10_per_μm_eV": 3.16, "direct_absorption_at_589_nm_per_μm": 0, "efficiency_of_an_ideal_solar_cell_0.5_μm_thick_by_direct_absorption_percent": 3.7}, "structure": {"cell": {"a": 4.463, "b": 10.051, "c": 11.313, "alpha": 107.52, "beta": 100.91, "gamma": 100.73}, "sites": [["C", "2i", 0.0085, 0.3523, 0.1229], ["C", "2i", 0.1191, 0.3563, 0.0148], ["C", "2i", 0.1631, 0.464, 0.2456], ["C", "2i", 0.1809, 0.6404, 0.66], ["C", "2i", 0.1934, 0.1974, 0.6282], ["C", "2i", 0.2448, 0.7569, 0.8866], ["C", "2i", 0.3414, 0.7517, 0.776], ["C", "2i", 0.3551, 0.1074, 0.6931], ["C", "2i", 0.4273, 0.318, 0.6137], ["H", "2i", 0.0358, 0.2429, 0.6825], ["H", "2i", 0.0468, 0.1295, 0.532], ["H", "2i", 0.182, 0.0271, 0.7091], ["H", "2i", 0.2551, 0.6351, 0.5732], ["H", "2i", 0.3105, 0.3684, 0.5515], ["H", "2i", 0.3635, 0.8435, 0.977], ["H", "2i", 0.398, 0.7249, 0.4309], ["H", "2i", 0.5173, 0.1749, 0.7863], ["H", "2i", 0.4932, 0.0516, 0.6343], ["H", "2i", 0.495, 0.5765, 0.1849], ["O", "2i", 0.2643, 0.0388, 0.1193], ["O", "2i", 0.2985, 0.1585, 0.3184], ["N", "2i", 0.0641, 0.463, 0.3511], ["N", "2i", 0.2236, 0.3673, 0.931], ["N", "2i", 0.391, 0.1411, 0.2201], ["N", "2i", 0.4085, 0.5713, 0.2609]], "relaxed_in": "r²SCAN+rVV10", "starting_structure": "a measured one from the Crystallography Open Database"}, "ground_state": {"method": "r²SCAN+rVV10", "program": "dft", "energy_above_hull_meV_per_atom": 335, "magnetic_order": "none"}, "notes_on_the_results": {"notes": ["Every transition is moved up by 0.76 eV, which makes the least direct gap 3.05 eV, as in HSE06. That is also its band gap.", "The transition across r²SCAN+rVV10's least direct gap, at the zone-boundary point k = (−0.5, 0.5, 0.5), is forbidden or nearly so: its Kane energy 2|p|²/m is under 0.01 eV. The first transition at that point whose mean Kane energy is 1 eV or more lies 0.09 eV higher.", "Some polarisation reaches 1 per μm at 3.06 eV, and at 4.14 eV all of them do, a spread of 1.08 eV. The first polarisation lies at 37° from a and the last at 39° from a, 73° apart.", "Up to 10 eV, the mean ε₂, smoothed by 0.1 eV, has 6 peaks, of which the lowest in energy and the most prominent are 4.2 at 3.3 eV, 3.5 at 5.6 eV, 1.9 at 7.5 eV and 1.7 at 8.9 eV.", "The mean indices, the absorption, its onsets and the efficiency are from n and k averaged over the three principal polarisations, whose permittivities are the eigenvalues of the complex tensor. The electronic permittivity is the mean of those eigenvalues in the static limit, and so needn't be the mean index squared.", "Sunlight (AM1.5G) offers 1.6 mA/cm² above the band gap of 3.05 eV, of which a film 500 nm thick on a mirror, with no reflection at its front, absorbs 1.4. With only the radiative loss of a perfect absorber with that gap, a film's efficiency would be 3.7%."]}, "run_times": {"this_property": ["HSE06 single point with band energies (50 atoms, 24 k-points, bands at 4 k-points): 31 s on 32 vCPUs (Intel Xeon).", "r²SCAN+rVV10 single point with independent-particle optics (50 atoms, 48 k-points, 194 bands, k·p interpolation between the k-points): 35 s on 16 vCPUs (AMD EPYC).", "r²SCAN+rVV10 single point with independent-particle optics (50 atoms, 48 k-points, 1 k-point for the optics, 64 empty bands): 25 s on 16 vCPUs (AMD EPYC).", "Together these used 33 vCPU-minutes."]}}